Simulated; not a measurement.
{"formula": "K2AlF5", "space_group": "P4/mmm", "property": "orbital make-up of the electronic states", "method": {"name": "r²SCAN, with Löwdin's projections of the states", "program": "our DFT code", "known_error": "In our tests on 61 crystals, our DFT code and VASP agreed within 0.05 eV on a centre and 1 point on a share nine times in ten, but another choice of orbitals often changes a share by 10 to 60% of itself, and typically moves a centre by 0.1 eV, or by 0.3 for an early metal's d and 0.7 for a metal's p."}, "notes": ["Our DFT code projects the states on free atoms' orbitals, made orthogonal by Löwdin's method, and our own script averages over energy, so counts and shares are approximate.", "A shell's centre is the mean energy of the middle 80% of its filled states, over all its element's atoms, and its marks are the means around their 10% and 90% points. Its count includes its share of the bonds, so a formally empty shell has one too.", "What a shell has below the lowest energy that is counted, as in the 2s bands of N, O and F, is left out, so its count can be short.", "Energies are from the valence-band top, and states are counted down to −12 eV, or −17 for K 3p. A shell may have gaps between its marks, so its centre is a mean and needn't be a level. Weight in a distant band can pull a mark far out, and the centre too.", "The shares of the highest filled and the lowest empty state are means over any states that are degenerate with them. Those within 0.3 eV can differ, since a flatter band nearby can outweigh that state.", "The remaining notes are on the crystal's structure and ground state.", "A real form can lie above another if it is made at high pressure or temperature. DFT can also misrank two forms, as r²SCAN puts rutile above anatase, and hcp Co above bcc.", "The gap of a halide in r²SCAN is typically 25 to 35% too narrow, by our tests."], "caution": "Some of these results are doubtful; see the notes after them.", "structure": {"cell": {"a": 5.901, "c": 3.69}, "sites": [["K", "2e", 0, 0.5, 0.5], ["Al", "1a", 0, 0, 0], ["F", "1b", 0, 0, 0.5], ["F", "4j", 0.2142, 0.2142, 0]], "relaxed_in": "r²SCAN", "starting_structure": "a measured one from the Crystallography Open Database"}, "values": {"filled_shells": {"K 3p": {"electrons_per_atom": 6.0, "centre_eV": -9.61, "lower_mark_eV": -9.7, "upper_mark_eV": -9.5}, "Al 3p": {"electrons_per_atom": 0.5, "centre_eV": -3.27, "lower_mark_eV": -6.5, "upper_mark_eV": -1.5}, "F 2p": {"electrons_per_atom": 5.7, "centre_eV": -1.55, "lower_mark_eV": -3.7, "upper_mark_eV": -0.4}}, "shares_within_0.3_eV_of_the_valence_band_top_percent": {"F 2p": 99, "the rest": 1}, "shares_within_0.3_eV_of_the_conduction_band_bottom_percent": {"F 2p": 1, "Al 3p": 1, "the rest": 99}, "shares_of_the_highest_filled_state_percent": {"F 2p": 100}, "shares_of_the_lowest_empty_state_percent": {"the rest": 100}}, "ground_state": {"method": "r²SCAN", "program": "our DFT code", "energy_above_hull_meV_per_atom": 10, "magnetic_order": "none"}, "notes_on_the_results": {"notes": ["The highest energy at which K 3p holds most of the states is −9.40 eV, and the next band begins 3.75 eV above that.", "The rest of the states lies in shells that aren't named, such as most elements' outer s, or in no orbital, as between the atoms. At the conduction-band bottom it is so large that the named shells are a poor description. Most metals' empty p shells aren't projected on, so their neighbours' counts and shares take in part of that weight.", "The remaining notes are on the crystal's structure and ground state.", "The crystal lies 10 meV per atom above another structure of this formula, one built by analogy with a form of K₂FeF₅, in space group Pnma."]}, "run_times": {"this_property": ["Our DFT code, r²SCAN single point with density of states (8 atoms, 175 k-points, 1,500-point k-mesh for the density of states): 10 s on 16 vCPUs (Intel Xeon)."]}}